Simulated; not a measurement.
{"formula": "Ti3MnRu2", "space_group": "P4/mmm", "property": "orbital make-up of the electronic states", "method": {"name": "r²SCAN, with Löwdin's projections of the states", "program": "our DFT code", "known_error": "In our tests on 61 crystals, our DFT code and VASP agreed within 0.05 eV on a centre and 1 point on a share nine times in ten, but another choice of orbitals often changes a share by 10 to 60% of itself, and typically moves a centre by 0.1 eV, or by 0.3 for an early metal's d and 0.7 for a metal's p."}, "notes": ["Our DFT code projects the states on free atoms' orbitals, made orthogonal by Löwdin's method, and our own script averages over energy, so counts and shares are approximate.", "A shell's centre is the mean energy of the middle 80% of its filled states, over all its element's atoms, and its marks are the means around their 10% and 90% points. Its count includes its share of the bonds, so a formally empty shell has one too.", "Energies are from the Fermi level, and states are counted down to −12 eV, or −17 for Ti 3d. A shell may have gaps between its marks, so its centre is a mean and needn't be a level. Weight in a distant band can pull a mark far out, and the centre too.", "Densities of states are of both spins, and are converged to about 5%, except beside narrow peaks and in dips. Those at the Fermi level are averaged over about 0.1 eV, so beside a steep edge they take in its tail.", "The rest of the states lies in shells that aren't named, such as most elements' outer s, or in no orbital, as between the atoms. Most metals' empty p shells aren't projected on, so their neighbours' counts and shares take in part of that weight.", "The remaining notes are on the crystal's structure and ground state.", "r²SCAN can give a metal moments that are too large, or that the real one lacks, and can choose the wrong order."], "structure": {"cell": {"a": 3.06, "c": 9.234}, "sites": [["Ti", "1a", 0, 0, 0], ["Ti", "2g", 0, 0, 0.331], ["Mn", "1d", 0.5, 0.5, 0.5], ["Ru", "2h", 0.5, 0.5, 0.1661]], "relaxed_in": "r²SCAN", "starting_structure": "a calculated one from the Open Quantum Materials Database"}, "values": {"filled_shells": {"Ti 3d": {"electrons_per_atom": 2.8, "centre_eV": -2.31, "lower_mark_eV": -4.2, "upper_mark_eV": -0.6}, "Mn 3d": {"electrons_per_atom": 5.8, "centre_eV": -2.24, "lower_mark_eV": -3.5, "upper_mark_eV": -0.7}, "Ru 4d": {"electrons_per_atom": 7.4, "centre_eV": -2.94, "lower_mark_eV": -4.4, "upper_mark_eV": -1.5}}, "states_at_the_fermi_level_per_eV_per_atom": 0.31, "mean_states_per_eV_per_atom_in_ranges_from_the_fermi_level": {"−1.5 to 0 eV": 0.74, "−0.3 to 0 eV": 0.4, "0 to 0.3 eV": 0.39, "0 to 1.5 eV": 1.03}, "shares_at_the_fermi_level_percent": {"Ti 3d": 41, "Mn 3d": 28, "Ru 4d": 11, "the rest": 21}, "states_at_the_fermi_level_per_eV_per_atom_of_its_element": {"Ti 3d": 0.25, "Mn 3d": 0.52, "Ru 4d": 0.099}}, "ground_state": {"method": "r²SCAN", "program": "our DFT code", "energy_above_hull_meV_per_atom": 2, "magnetic_order": "antiferromagnetic"}, "notes_on_the_results": {"notes": ["Within 1.5 eV of the Fermi level the density of states, per eV and atom and averaged over about 0.1 eV, is highest (1.97) at +1.45 eV. Within 1.5 eV of the Fermi level it is lowest (0.31) at the Fermi level."]}, "run_times": {"this_property": ["Our DFT code, r²SCAN single point with density of states (12 atoms, 432 k-points, 1,764-point k-mesh for the density of states, spin-polarised): 69 s on 16 vCPUs (AMD EPYC)."]}}